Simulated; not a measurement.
{"formula": "MgHf3Zr2N6", "space_group": "C2/m", "property": "electric field gradients and quadrupole couplings", "method": {"name": "r²SCAN", "program": "dft", "known_error": "In our tests on 74 crystals, 83 quadrupole couplings of various elements lay typically 10% from the measured ones, and within 25% four times in five, though small ones can be far off."}, "notes": ["The gradients are for atoms at rest. Vzz is the tensor's principal value of largest size. A coupling is the size of eQVzz/h, for the isotope's tabulated quadrupole moment Q (Stone, IAEA, INDC(NDS)-0833, 2021). A site's number counts its element's sites in the structure's order.", "Spin–orbit coupling is left out, which can move the gradients at and beside Hf. In our tests it moved some heavy elements' by next to nothing, and Bi's in Bi₂Se₃ by over half."], "caution": "Some of these results are doubtful; see the notes after them.", "values": {"sites": {"Mg": {"Vzz_1e21_V_per_m2": 0.09, "asymmetry": 0.19, "isotope": "25Mg", "quadrupole_coupling_size_MHz": 0.445, "highest_NQR_line_MHz": 0.133}, "Hf1": {"Vzz_1e21_V_per_m2": -6.13, "asymmetry": 0.1, "isotope": "177Hf", "quadrupole_coupling_size_MHz": 500, "highest_NQR_line_MHz": 107}, "Hf2": {"Vzz_1e21_V_per_m2": 5.15, "asymmetry": 0.62, "isotope": "177Hf", "quadrupole_coupling_size_MHz": 419, "highest_NQR_line_MHz": 86.3}, "Zr": {"Vzz_1e21_V_per_m2": -0.61, "asymmetry": 0.12, "isotope": "91Zr", "quadrupole_coupling_size_MHz": 2.6, "highest_NQR_line_MHz": 0.778}, "N1": {"Vzz_1e21_V_per_m2": 0.35, "asymmetry": 0.11, "Vzz_axis": "at 20° to its shortest bond (to Hf)", "isotope": "14N", "quadrupole_coupling_size_MHz": 0.171, "highest_NQR_line_MHz": 0.133}, "N2": {"Vzz_1e21_V_per_m2": 0.49, "asymmetry": 0.34, "Vzz_axis": "along a (along its bonds to Hf and Mg)", "isotope": "14N", "quadrupole_coupling_size_MHz": 0.244, "highest_NQR_line_MHz": 0.203}, "N3": {"Vzz_1e21_V_per_m2": -0.5, "asymmetry": 0.14, "Vzz_axis": "along its bonds to Hf and Zr", "isotope": "14N", "quadrupole_coupling_size_MHz": 0.248, "highest_NQR_line_MHz": 0.195}}}, "structure": {"cell": {"a": 13.975, "b": 3.199, "c": 6.403, "beta": 103.23}, "sites": [["Mg", "2a", 0, 0, 0], ["Hf", "2c", 0, 0, 0.5], ["Hf", "4i", 0.3361, 0, 0.167], ["Zr", "4i", 0.3317, 0, 0.6623], ["N", "4i", 0.1616, 0, 0.5916], ["N", "4i", 0.1664, 0, 0.0762], ["N", "4i", 0.499, 0, 0.2519]], "relaxed_in": "r²SCAN", "starting_structure": "a calculated one from the Alexandria database"}, "ground_state": {"method": "r²SCAN", "program": "dft", "energy_above_hull_meV_per_atom": 28, "magnetic_order": "none"}, "notes_on_the_results": {"notes": ["At N1, a coarser mesh of k-points changes the gradient by 8%.", "At N2, a coarser mesh of k-points changes the gradient by 8%.", "By Löwdin's projections, N1's p orbital along the axis of Vzz holds 1.41 electrons, and the two across it 1.42 each on average; N2's p orbital along the axis of Vzz holds 1.48 electrons, and the two across it 1.45 each on average; N3's p orbital along the axis of Vzz holds 1.46 electrons, and the two across it 1.50 each on average. These counts move charge from anions to cations, so they compare only between sites with like neighbours, and to about 0.03 electron. In our tests an imbalance of under 0.2 electron followed the gradient poorly.", "At Mg, Hf1, Hf2 and Zr, a coarser mesh of k-points may change the gradient by up to a quarter, or by 0.04 × 10²¹ V/m² where it is small."]}, "run_times": {"this_property": ["r²SCAN single point with electric field gradients, 2 runs (12 atoms): 13 s (648 k-points) and 33 s (1,440 k-points) on 16 vCPUs (AMD EPYC).", "r²SCAN single point (12 atoms, 756 k-points): 25 s on 16 vCPUs (AMD EPYC).", "Together these used 19 vCPU-minutes."]}}